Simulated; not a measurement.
{"material": "amorphous Hf₀.₇B₀.₃O₁.₈₅ on monolayer MoS₂", "family": "amorphous insulators on monolayer channels", "design": {"channel": "MoS2", "host": "Hf", "guest": "B", "share": 0.3, "nitrogen": 0}, "what": "one cell of amorphous Hf₀.₇B₀.₃O₁.₈₅", "formula": "Hf28B12O74", "method": "Quenched from the melt with the learned potential PET-MAD, which also gave the vibrations, and relaxed with its cell in r²SCAN (our DFT code). The gap with vibrations is from one snapshot, so its difference from the gap at rest is noisy. A gap is at Γ. It passes over one filled level for every 20 anions, and up to as many empty ones that are spread over fewer than ten atoms. The optical permittivity is from r²SCAN in VASP.", "check_against_measurements": {"summary": "This method failed its check, against 20 barriers for holes by photoemission on MoS₂ and WS₂ of one or more layers. A change of insulator was 1.31 eV off (root mean square), where 0.5 was allowed and predicting no change gives 1.28. The values were 1.0 eV off, and the worst, one each of TiO₂ and ZnO, 2.5 eV. Three changes of channel on silica were 0.95 eV off, against 0.57. Six conduction edges by internal photoemission were from 0.4 eV too low to 1.4 eV too high. These figures are from before hydrogen was tethered to the anions in the melt. The channel's gap, which the barrier for electrons subtracts, is unchecked, as are the density, the permittivity and the bonds.", "properties": {}}, "caveats": ["By our own rule, a cell is partly crystallised if its cations' strongest Bragg peak is over half a perfect crystal's. Glassy ones have 0.15 to 0.4 of it, and some lie between.", "The hybrid's gaps of these glasses can miss those of real films by about 2 eV either way. Silica's is 9.9 eV against a measured 8.9 (Afanas'ev and Stesmans, 2000)."], "quench_ps": 13.8, "partly_crystallised": false, "density_g_cm3": 7.407, "optical_permittivity_zz": 3.705, "gap_ev": {"r2scan": 4.829, "hse06": 5.925, "dielectric_dependent_pbe0": 6.875, "dielectric_dependent_pbe0_with_vibrations": 6.414}, "cations": {"B": {"anions_around": 3.083, "median_bond_angstrom": 1.375}, "Hf": {"anions_around": 6.464, "median_bond_angstrom": 2.112}}, "largest_force_left_ev_angstrom": 0.048, "structure_from_learned_potential": {"lattice_angstrom": [[11.311, 0.0, 0.0], [0.0, 11.311, 0.0], [0.0, 0.0, 11.311]], "sites_fractional": [["Hf", 0.9286, 0.9717, 0.733], ["B", 0.8788, 0.5872, 0.3773], ["B", 0.6815, 0.6569, 0.9939], ["B", 0.1992, 0.4864, 0.7407], ["Hf", 0.8053, 0.5804, 0.791], ["O", 0.6408, 0.8796, 0.265], ["O", 0.1176, 0.4471, 0.6635], ["O", 0.9668, 0.676, 0.3498], ["Hf", 0.5473, 0.1833, 0.846], ["O", 0.3356, 0.24, 0.3493], ["O", 0.906, 0.4747, 0.3474], ["O", 0.3859, 0.2618, 0.8921], ["Hf", 0.4432, 0.3625, 0.0561], ["O", 0.7688, 0.0348, 0.1311], ["O", 0.2118, 0.5512, 0.1197], ["O", 0.7524, 0.7574, 0.9641], ["O", 0.4987, 0.6725, 0.3271], ["O", 0.0909, 0.3198, 0.2489], ["O", 0.4832, 0.0943, 0.1596], ["B", 0.4249, 0.8532, 0.9741], ["O", 0.8522, 0.8325, 0.1494], ["Hf", 0.159, 0.1889, 0.1428], ["B", 0.9523, 0.7963, 0.3589], ["Hf", 0.6366, 0.1593, 0.1126], ["O", 0.9683, 0.098, 0.5914], ["O", 0.0059, 0.3717, 0.9849], ["Hf", 0.9421, 0.7604, 0.0077], ["O", 0.6902, 0.0563, 0.3814], ["O", 0.2585, 0.7681, 0.7917], ["B", 0.4957, 0.9679, 0.7952], ["O", 0.4094, 0.0552, 0.8045], ["Hf", 0.0028, 0.2122, 0.9173], ["Hf", 0.9379, 0.9945, 0.1752], ["O", 0.0345, 0.8668, 0.6055], ["O", 0.3084, 0.7147, 0.5011], ["O", 0.0407, 0.8655, 0.3071], ["O", 0.2147, 0.9572, 0.4924], ["Hf", 0.1453, 0.6793, 0.2194], ["O", 0.4956, 0.6408, 0.7501], ["Hf", 0.0501, 0.0033, 0.4494], ["O", 0.9843, 0.1512, 0.0935], ["Hf", 0.6448, 0.0581, 0.5653], ["O", 0.3026, 0.5292, 0.6901], ["Hf", 0.2431, 0.8358, 0.6245], ["Hf", 0.0794, 0.5293, 0.9985], ["O", 0.3048, 0.7696, 0.2075], ["O", 0.2144, 0.0428, 0.2106], ["O", 0.5656, 0.6829, 0.5498], ["O", 0.5921, 0.0127, 0.7352], ["Hf", 0.2261, 0.548, 0.5212], ["Hf", 0.357, 0.6192, 0.8501], ["O", 0.5668, 0.3107, 0.195], ["O", 0.1412, 0.1535, 0.449], ["O", 0.6102, 0.4461, 0.5834], ["O", 0.1994, 0.5038, 0.8605], ["O", 0.3183, 0.9294, 0.9968], ["Hf", 0.7577, 0.7688, 0.546], ["O", 0.1265, 0.7169, 0.9776], ["O", 0.1676, 0.1517, 0.9643], ["O", 0.5947, 0.2861, 0.9849], ["O", 0.8741, 0.8539, 0.4278], ["O", 0.2759, 0.1944, 0.6277], ["O", 0.1676, 0.9903, 0.7703], ["O", 0.9421, 0.6029, 0.8964], ["O", 0.3816, 0.4769, 0.4451], ["O", 0.7684, 0.2841, 0.233], ["O", 0.4296, 0.5182, 0.9823], ["O", 0.6917, 0.5614, 0.9243], ["Hf", 0.6803, 0.8784, 0.0938], ["Hf", 0.3703, 0.963, 0.1827], ["Hf", 0.1179, 0.2721, 0.5824], ["O", 0.939, 0.2813, 0.501], ["O", 0.6263, 0.8856, 0.4729], ["O", 0.6135, 0.6731, 0.0927], ["O", 0.789, 0.9255, 0.6388], ["O", 0.2885, 0.3079, 0.1253], ["O", 0.0972, 0.2383, 0.7653], ["B", 0.6633, 0.3852, 0.6725], ["Hf", 0.9302, 0.3037, 0.3187], ["Hf", 0.4496, 0.8067, 0.4454], ["Hf", 0.1666, 0.8764, 0.9138], ["O", 0.9761, 0.8508, 0.849], ["O", 0.621, 0.065, 0.9635], ["O", 0.4909, 0.8715, 0.8657], ["O", 0.956, 0.0989, 0.3228], ["O", 0.7703, 0.4297, 0.719], ["O", 0.1875, 0.5707, 0.3447], ["O", 0.4938, 0.1268, 0.5294], ["O", 0.0452, 0.9135, 0.0551], ["O", 0.9054, 0.6973, 0.6416], ["O", 0.8908, 0.1038, 0.8387], ["Hf", 0.2761, 0.3967, 0.2988], ["B", 0.0145, 0.7427, 0.6165], ["B", 0.5766, 0.6697, 0.673], ["Hf", 0.3332, 0.1093, 0.4636], ["O", 0.6924, 0.6953, 0.7055], ["O", 0.1151, 0.681, 0.5985], ["O", 0.992, 0.6298, 0.1263], ["O", 0.4978, 0.8707, 0.082], ["O", 0.6136, 0.2873, 0.7241], ["O", 0.4061, 0.9576, 0.3591], ["O", 0.7806, 0.6276, 0.4348], ["B", 0.6638, 0.3489, 0.2563], ["B", 0.6582, 0.9462, 0.3618], ["O", 0.4173, 0.4804, 0.2078], ["O", 0.4091, 0.8851, 0.6028], ["B", 0.885, 0.1858, 0.5572], ["Hf", 0.5494, 0.5255, 0.4367], ["Hf", 0.2593, 0.1521, 0.8044], ["Hf", 0.437, 0.6472, 0.1484], ["O", 0.3902, 0.7305, 0.9842], ["O", 0.1765, 0.3853, 0.4614], ["O", 0.7717, 0.1793, 0.5785], ["O", 0.6565, 0.4364, 0.3345]]}, "structure_after_r2scan": {"lattice_angstrom": [[11.337, 0.05, -0.103], [0.05, 11.186, 0.158], [-0.103, 0.158, 11.161]], "sites_fractional": [["Hf", 0.9123, 0.9675, 0.7306], ["B", 0.8766, 0.5859, 0.3737], ["B", 0.6959, 0.6593, 0.9839], ["B", 0.1974, 0.4816, 0.7485], ["Hf", 0.8208, 0.5718, 0.7823], ["O", 0.6392, 0.8968, 0.2469], ["O", 0.1112, 0.4509, 0.6707], ["O", 0.9611, 0.6758, 0.3429], ["Hf", 0.5578, 0.18, 0.8647], ["O", 0.3018, 0.2374, 0.3236], ["O", 0.9035, 0.473, 0.3456], ["O", 0.3987, 0.2613, 0.8977], ["Hf", 0.4484, 0.355, 0.0675], ["O", 0.7812, 0.0466, 0.1316], ["O", 0.1932, 0.5307, 0.1397], ["O", 0.7583, 0.7649, 0.947], ["O", 0.5074, 0.6816, 0.3282], ["O", 0.0851, 0.3262, 0.2409], ["O", 0.4582, 0.1017, 0.1496], ["B", 0.4269, 0.8477, 0.9746], ["O", 0.8524, 0.8392, 0.1385], ["Hf", 0.1752, 0.1931, 0.1553], ["B", 0.9488, 0.7961, 0.3553], ["Hf", 0.6307, 0.1456, 0.1527], ["O", 0.9543, 0.0922, 0.5927], ["O", 0.9882, 0.3707, 0.965], ["Hf", 0.9424, 0.762, 0.0038], ["O", 0.6535, 0.079, 0.3526], ["O", 0.2557, 0.753, 0.7952], ["B", 0.5021, 0.9687, 0.7992], ["O", 0.42, 0.0584, 0.8121], ["Hf", 0.007, 0.2054, 0.9194], ["Hf", 0.9453, 0.9972, 0.1729], ["O", 0.0287, 0.8747, 0.6083], ["O", 0.3185, 0.7146, 0.5158], ["O", 0.0394, 0.8653, 0.3069], ["O", 0.2134, 0.9572, 0.4899], ["Hf", 0.1424, 0.6866, 0.2076], ["O", 0.4987, 0.6371, 0.749], ["Hf", 0.0443, 0.0013, 0.4532], ["O", 0.0001, 0.155, 0.0988], ["Hf", 0.6276, 0.0609, 0.5626], ["O", 0.304, 0.5132, 0.6968], ["Hf", 0.2519, 0.8452, 0.6348], ["Hf", 0.072, 0.5188, 0.0014], ["O", 0.3073, 0.7649, 0.2039], ["O", 0.206, 0.0292, 0.2138], ["O", 0.569, 0.6865, 0.5491], ["O", 0.599, 0.0177, 0.7415], ["Hf", 0.226, 0.5533, 0.5254], ["Hf", 0.3639, 0.6062, 0.8516], ["O", 0.5593, 0.3024, 0.222], ["O", 0.1296, 0.1564, 0.4534], ["O", 0.607, 0.4415, 0.5875], ["O", 0.1993, 0.4997, 0.8696], ["O", 0.3213, 0.9258, 0.9919], ["Hf", 0.754, 0.7677, 0.539], ["O", 0.1366, 0.7109, 0.0006], ["O", 0.1781, 0.1526, 0.9685], ["O", 0.6046, 0.2702, 0.0107], ["O", 0.8723, 0.8553, 0.4241], ["O", 0.2742, 0.1985, 0.6252], ["O", 0.198, 0.9824, 0.7651], ["O", 0.9564, 0.6094, 0.8865], ["O", 0.3778, 0.4785, 0.4442], ["O", 0.7642, 0.2866, 0.2409], ["O", 0.4468, 0.51, 0.9827], ["O", 0.7138, 0.56, 0.9216], ["Hf", 0.6818, 0.8891, 0.0727], ["Hf", 0.3635, 0.9574, 0.1794], ["Hf", 0.1142, 0.2779, 0.5846], ["O", 0.9333, 0.2823, 0.5048], ["O", 0.6258, 0.8978, 0.4591], ["O", 0.629, 0.6746, 0.083], ["O", 0.7742, 0.9203, 0.6372], ["O", 0.2837, 0.3247, 0.1117], ["O", 0.0986, 0.2297, 0.7649], ["B", 0.6681, 0.3795, 0.6762], ["Hf", 0.9305, 0.3012, 0.318], ["Hf", 0.4483, 0.8091, 0.448], ["Hf", 0.1705, 0.8676, 0.9134], ["O", 0.9914, 0.8499, 0.8418], ["O", 0.6205, 0.0427, 0.9869], ["O", 0.4974, 0.8673, 0.8678], ["O", 0.9474, 0.0994, 0.3268], ["O", 0.7793, 0.4205, 0.713], ["O", 0.1881, 0.5903, 0.35], ["O", 0.4814, 0.1373, 0.5226], ["O", 0.0491, 0.9104, 0.0513], ["O", 0.9076, 0.6994, 0.639], ["O", 0.8917, 0.0957, 0.8442], ["Hf", 0.2624, 0.4194, 0.289], ["B", 0.0155, 0.7487, 0.6167], ["B", 0.5817, 0.6646, 0.6739], ["Hf", 0.3196, 0.1145, 0.4551], ["O", 0.6985, 0.6842, 0.7035], ["O", 0.1174, 0.6909, 0.5963], ["O", 0.9815, 0.6258, 0.1207], ["O", 0.4963, 0.8594, 0.0866], ["O", 0.6219, 0.2819, 0.7357], ["O", 0.4029, 0.961, 0.3581], ["O", 0.7808, 0.6265, 0.4338], ["B", 0.6614, 0.3507, 0.2672], ["B", 0.6433, 0.9607, 0.3449], ["O", 0.4189, 0.4885, 0.2103], ["O", 0.4174, 0.8933, 0.6073], ["B", 0.8758, 0.1845, 0.5538], ["Hf", 0.5449, 0.5248, 0.4376], ["Hf", 0.2681, 0.1527, 0.8082], ["Hf", 0.4567, 0.6547, 0.1477], ["O", 0.3918, 0.7235, 0.9823], ["O", 0.1708, 0.3939, 0.4602], ["O", 0.76, 0.1761, 0.5627], ["O", 0.6569, 0.4478, 0.3331]]}, "run_times": ["r²SCAN and HSE06 on the channel in our DFT code, 2 runs (3 to 12 atoms): 8 to 30 s each on 16 vCPUs (AMD EPYC, Intel Xeon).", "melt, quench and vibrations of the glass with PET-MAD, 6 runs (114 atoms): 2,538 to 2,713 s each on 4 vCPUs (AMD EPYC).", "r²SCAN relaxation of the glass in our DFT code, 6 runs (114 atoms): 170 to 969 s each on 16 vCPUs (AMD EPYC, Intel Xeon).", "levels of the glass in our DFT code, once with HSE06 and twice with dielectric-dependent PBE0, 6 runs (114 atoms): 505 to 909 s each on 16 vCPUs (AMD EPYC, Intel Xeon).", "melt and quench of the film with PET-MAD, 16 runs (126 atoms): 1,660 to 2,568 s each on 4 vCPUs (AMD EPYC).", "relaxation of the sheet on the film with PET-MAD and D3, 16 runs (162 atoms): 400 to 730 s each on 4 vCPUs (AMD EPYC).", "r²SCAN+rVV10 relaxation of the stack in our DFT code, 16 runs (162 atoms): 93 to 201 s each on 16 vCPUs (AMD EPYC, Intel Xeon)."]}